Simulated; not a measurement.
{"formula": "La3Pt4Al4", "space_group": "Immm", "property": "Bader charges", "method": {"name": "r²SCAN, with Bader's analysis of the density", "program": "our DFT code", "known_error": "In our tests on over 100 crystals, our DFT code's and VASP's mean charges of an element differed by 0.01 e in the median, and by about 0.3 e at most, in perchlorates, where our DFT code's match a calculation with all the electrons."}, "notes": ["Sites are numbered by element in the order of the structure's list, and are given only where an element's atoms differ by 0.05 e or more.", "A Bader charge is not an oxidation state: in a salt it's usually smaller, and in an alloy it also counts how the atoms share the space.", "Our own script averages the atoms' charges, and gives any maximum of the density on a bond between two like atoms of a non-metal or metalloid to those atoms.", "Electrons between the atoms, as in an electride, count as an atom's unless the density has a maximum there.", "The values leave out spin–orbit coupling."], "structure": {"cell": {"a": 4.218, "b": 7.406, "c": 14.451}, "sites": [["La", "2a", 0, 0, 0], ["La", "4j", 0.5, 0, 0.3829], ["Pt", "4h", 0, 0.2189, 0.5], ["Pt", "4i", 0, 0, 0.2208], ["Al", "8l", 0, 0.307, 0.3189]], "relaxed_in": "r²SCAN", "starting_structure": "a calculated one from the Alexandria database"}, "values": {"mean_charges_e": {"La": 1.51, "Pt": -2.73, "Al": 1.6}, "charges_of_unlike_sites_e": {"La1": 1.6, "La2": 1.47, "Pt1": -2.04, "Pt2": -3.42}, "mean_basin_volumes_Å3": {"La": 20.5, "Pt": 32.2, "Al": 8.8}}, "ground_state": {"method": "r²SCAN", "program": "our DFT code", "energy_above_hull_meV_per_atom": 0, "magnetic_order": "none"}, "run_times": {"this_property": ["Our DFT code, r²SCAN single point with Bader charges (11 atoms, 432 k-points): 16 s on 16 vCPUs (AMD EPYC)."]}}